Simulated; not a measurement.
{"formula": "EuFe2P2", "space_group": "I4/mmm", "property": "shifts of the vibrations at Γ with pressure", "method": {"name": "harmonic modes at Γ, from force constants by displacements in r²SCAN, in cells with 2% less and more volume, with the shape and atoms relaxed, in the same magnetic order", "program": "The DFT code, with our own scripts for the modes and their slopes", "known_error": "In our only test on a metal, Sb, the slope was nearly twice the measured one, while in 14 insulators without moments, half of 62 measured slopes, all under 10 cm⁻¹ per GPa, were met within 0.4."}, "notes": ["A Grüneisen parameter is −d ln ν/d ln V, and a slope is that times the frequency over the bulk modulus, both at zero pressure and 0 K.", "In our tests, two codes' Grüneisen parameters differed by up to 0.15 for lines above 170 cm⁻¹, and mostly by up to 0.4 for those from 90 to 150, and none under 90 was compared. For a line near 90 cm⁻¹ that pressure softens fast, they were −5.9 and −4.4.", "In our tests on 20 non-magnetic metals in r²SCAN, 1.5 times the k-points along each axis changed the highest line's Grüneisen parameter by 3% or less in 18, and by 10 and 14% in the other two.", "The magnetic order lowers the symmetry, and so splits some lines. Their means are given.", "The k-points can move a metal's low modes far: in our tests a denser mesh raised one by half in one metal, and made a large imaginary one real in another.", "The remaining notes are on the crystal's structure and ground state.", "r²SCAN can make the volume of a compound of divalent Eu 5% too small.", "r²SCAN puts europium's filled 4f states too high, which often closes a gap.", "In square sheets of Fe in tetrahedra, r²SCAN gives moments that are too large, and often a gap. Real crystals with such sheets are mostly metals, with smaller moments or, as in FeSe and LiFeAs, no magnetic order.", "r²SCAN can give a metal moments that are too large, or that the real one lacks, and can choose the wrong order."], "caution": "Some of these results are doubtful; see the notes after them.", "values": {"highest_mode_slope_cm-1_per_GPa": 6.5, "highest_mode_gruneisen_parameter": 1.1, "least_gruneisen_parameter_of_modes_from_50_cm-1": 0.66, "modes": [{"frequency_cm-1": 99, "symmetry": "Eu", "allowed_in": "infrared", "gruneisen_parameter": 2.9, "slope_cm-1_per_GPa": 4.6, "kinetic_energy_and_motion": "Eu 53%, Fe 33%"}, {"frequency_cm-1": 114, "symmetry": "A2u", "allowed_in": "infrared", "gruneisen_parameter": 2.7, "slope_cm-1_per_GPa": 5.0, "kinetic_energy_and_motion": "Eu 53%, Fe 28%, P 19%"}, {"frequency_cm-1": 180, "symmetry": "Eg", "allowed_in": "Raman", "gruneisen_parameter": 1.41, "slope_cm-1_per_GPa": 4.1, "kinetic_energy_and_motion": "Fe 56%, P 44%"}, {"frequency_cm-1": 233, "symmetry": "B1g", "allowed_in": "Raman", "gruneisen_parameter": 1.03, "slope_cm-1_per_GPa": 3.9, "kinetic_energy_and_motion": "Fe 100%"}, {"frequency_cm-1": 284, "symmetry": "A1g", "allowed_in": "Raman", "gruneisen_parameter": 0.66, "slope_cm-1_per_GPa": 3.0, "kinetic_energy_and_motion": "P 100%"}, {"frequency_cm-1": 324, "symmetry": "A2u", "allowed_in": "infrared", "gruneisen_parameter": 0.68, "slope_cm-1_per_GPa": 3.5, "kinetic_energy_and_motion": "P 62%, Fe 38%; stretches Fe–P"}, {"frequency_cm-1": 355, "symmetry": "Eu", "allowed_in": "infrared", "gruneisen_parameter": 1.12, "slope_cm-1_per_GPa": 6.4, "kinetic_energy_and_motion": "P 68%, Fe 32%; stretches Fe–P"}, {"frequency_cm-1": 363, "symmetry": "Eg", "allowed_in": "Raman", "gruneisen_parameter": 1.1, "slope_cm-1_per_GPa": 6.5, "kinetic_energy_and_motion": "P 56%, Fe 44%; stretches Fe–P"}], "bulk_modulus_GPa": 62, "percent_change_of_axes_for_1_percent_of_volume": {"a": 0.17, "c": 0.65}}, "structure": {"cell": {"a": 3.811, "c": 11.41}, "sites": [["Eu", "2a", 0, 0, 0], ["Fe", "4d", 0, 0.5, 0.25], ["P", "4e", 0, 0, 0.3576]], "relaxed_in": "r²SCAN", "starting_structure": "a calculated one from the Materials Project"}, "ground_state": {"method": "r²SCAN", "program": "dft", "energy_above_hull_meV_per_atom": 0, "magnetic_order": "antiferromagnetic"}, "notes_on_the_results": {"notes": ["In frozen waves, with the same functional and other k-points, the mode nearest to the one at 180 cm⁻¹ lies at 202, so that frequency is doubtful.", "If it's really a metal, free electrons largely hide the infrared lines.", "A separate calculation of its harmonic spectrum, by frozen waves, found no imaginary mode at its own wavevectors.", "The remaining notes are on the crystal's structure and ground state.", "In its magnetic order, a distortion strains the crystal by up to 1.2%, which is averaged out in the structure that is given."]}, "run_times": {"this_property": ["r²SCAN relaxation in a fixed cell, 7 runs (10 atoms, 560 k-points, spin-polarised): from 24 s (1 step) to 43 s (3 steps) on 16 vCPUs (AMD EPYC), summing to 3.8 min.", "r²SCAN finite-difference Γ-point phonons with their ground state, 3 runs (10 atoms, 560 k-points, spin-polarised): 33 to 46 min each on 16 vCPUs (Intel Xeon), summing to 1.9 h.", "Together these used 31 vCPU-hours."]}}